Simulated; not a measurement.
{"material": "amorphous Al₀.₆Sr₀.₄O₁.₃ on Ge", "family": "amorphous insulators on silicon, germanium and other cubic channels", "design": {"channel": "Ge", "host": "Al", "guest": "Sr", "share": 0.4, "nitrogen": 0}, "what": "one cell of amorphous Al₀.₆Sr₀.₄O₁.₃", "formula": "Al30Sr20O65", "method": "Quenched from the melt with the learned potential PET-MAD, which also gave the vibrations, and relaxed with its cell in r²SCAN (our DFT code). The gap with vibrations is from one snapshot, so its difference from the gap at rest is noisy. A gap is at Γ. It passes over one filled level for every 20 anions, and up to as many empty ones that are spread over fewer than ten atoms. Our DFT code is version 0.2.0, and VASP is version 6.6.1, in our patched build r10. PET-MAD gives forces in two ways, as the gradient of its energy and by a quicker direct prediction, which needn't agree with it. This cell was quenched with the gradient, and the glasses in the method's own check against measurements with the direct forces. The optical permittivity is from r²SCAN in VASP.", "check_against_measurements": {"summary": "This method failed its check, against internal photoemission from one group on 12 channels and photoemission from seven groups on silicon. Between channels, a change in the insulator's conduction edge over the channel's valence edge was 0.68 eV off (root mean square), where 0.5 was allowed and predicting no change gives 0.70. A change of insulator was 0.69 eV off for electrons, against 0.64, and 0.87 for holes, against 0.92. Without silica, both were about twice as far off as predicting no change. Against internal photoemission, the conduction edges of insulators other than silica lay 0.5 eV too low on silicon, on average, and 0.5 eV too high on germanium. Barriers for holes were 0.7 eV too high on average, and Al₂O₃'s and HfO₂'s on silicon 0.9 to 2.3 eV too high. Nine of the alloy channels weren't compared, SiGe among them. The channel's gap, which the barrier for electrons subtracts, is unchecked, as are the density, the permittivity and the bonds.", "properties": {}}, "caveats": ["By our own rule, a cell is partly crystallised if its cations' strongest Bragg peak is over half a perfect crystal's. Glassy ones have 0.15 to 0.4 of it, and some lie between.", "The hybrid's gaps of these glasses can miss those of real films by about 2 eV either way. Silica's is 9.9 eV against a measured 8.9 (Afanas'ev and Stesmans, 2000)."], "quench_ps": 13.8, "partly_crystallised": false, "density_g_cm3": 3.385, "optical_permittivity_zz": 2.683, "gap_ev": {"r2scan": 3.56, "hse06": 4.566, "dielectric_dependent_pbe0": 6.426, "dielectric_dependent_pbe0_with_vibrations": 6.131}, "cations": {"Al": {"anions_around": 4.033, "median_bond_angstrom": 1.769}, "Sr": {"anions_around": 6.0, "median_bond_angstrom": 2.579}}, "largest_force_left_ev_angstrom": 0.044, "structure_from_learned_potential": {"lattice_angstrom": [[12.122, 0.0, 0.0], [0.0, 12.122, 0.0], [0.0, 0.0, 12.122]], "sites_fractional": [["Sr", 0.5782, 0.4891, 0.684], ["Al", 0.5116, 0.0099, 0.0007], ["Al", 0.2617, 0.0268, 0.9484], ["Al", 0.8352, 0.0959, 0.2793], ["Al", 0.6946, 0.9564, 0.636], ["O", 0.4447, 0.3495, 0.3891], ["O", 0.7176, 0.1403, 0.3568], ["O", 0.0184, 0.4579, 0.5486], ["Al", 0.1366, 0.5012, 0.8652], ["Sr", 0.5786, 0.6585, 0.0288], ["O", 0.3923, 0.6098, 0.0759], ["O", 0.7975, 0.3214, 0.0673], ["Al", 0.4222, 0.4641, 0.4797], ["O", 0.189, 0.2975, 0.3771], ["O", 0.3972, 0.0022, 0.9137], ["O", 0.6187, 0.0928, 0.5948], ["O", 0.8997, 0.9897, 0.3608], ["O", 0.464, 0.8079, 0.3867], ["O", 0.3363, 0.8256, 0.7013], ["Al", 0.8775, 0.9129, 0.0872], ["O", 0.988, 0.4192, 0.1924], ["Al", 0.6337, 0.7775, 0.7421], ["Al", 0.7046, 0.4306, 0.1101], ["Al", 0.3414, 0.0654, 0.1881], ["Sr", 0.6172, 0.9235, 0.2233], ["Sr", 0.4879, 0.2931, 0.9547], ["Sr", 0.8755, 0.6158, 0.9062], ["O", 0.1974, 0.4593, 0.1721], ["O", 0.0224, 0.6761, 0.3437], ["Al", 0.6133, 0.2028, 0.6953], ["O", 0.4642, 0.0165, 0.1368], ["Sr", 0.4204, 0.9969, 0.7074], ["Al", 0.8023, 0.2818, 0.6766], ["O", 0.123, 0.0688, 0.4491], ["O", 0.819, 0.9964, 0.6924], ["O", 0.3927, 0.4201, 0.6192], ["O", 0.7594, 0.4158, 0.2521], ["Sr", 0.6146, 0.7116, 0.466], ["O", 0.5967, 0.8899, 0.0143], ["Sr", 0.1546, 0.7548, 0.7511], ["O", 0.4101, 0.4742, 0.8532], ["Al", 0.7208, 0.8477, 0.9603], ["O", 0.8291, 0.947, 0.9369], ["Al", 0.4046, 0.941, 0.3907], ["Al", 0.0374, 0.7472, 0.465], ["O", 0.4873, 0.218, 0.7564], ["O", 0.5581, 0.5181, 0.4884], ["O", 0.7299, 0.7987, 0.6352], ["O", 0.0843, 0.4127, 0.9692], ["Al", 0.0757, 0.4871, 0.097], ["Al", 0.8713, 0.3355, 0.1946], ["O", 0.6703, 0.3238, 0.6228], ["O", 0.9926, 0.0604, 0.8182], ["O", 0.8745, 0.2471, 0.5527], ["O", 0.7355, 0.2022, 0.7776], ["O", 0.9209, 0.2068, 0.2431], ["Al", 0.8218, 0.8764, 0.4124], ["Sr", 0.1422, 0.2616, 0.1868], ["O", 0.221, 0.6105, 0.9115], ["O", 0.7127, 0.9461, 0.4856], ["O", 0.7535, 0.783, 0.3299], ["O", 0.4458, 0.695, 0.879], ["O", 0.5623, 0.42, 0.0927], ["O", 0.8632, 0.6197, 0.6588], ["O", 0.0773, 0.6726, 0.5818], ["Sr", 0.1552, 0.7595, 0.0491], ["Sr", 0.9505, 0.0613, 0.5577], ["O", 0.5857, 0.1301, 0.9786], ["Al", 0.997, 0.5657, 0.6435], ["Al", 0.6343, 0.0657, 0.4487], ["Al", 0.3633, 0.5911, 0.9383], ["O", 0.9211, 0.3477, 0.7297], ["O", 0.5163, 0.0328, 0.3788], ["O", 0.1436, 0.8451, 0.4529], ["Sr", 0.6587, 0.3448, 0.4091], ["O", 0.2147, 0.1211, 0.838], ["O", 0.2075, 0.4078, 0.7748], ["Al", 0.8957, 0.9529, 0.8048], ["Sr", 0.0581, 0.2599, 0.8419], ["Al", 0.4101, 0.7138, 0.7425], ["Sr", 0.0975, 0.9515, 0.2822], ["O", 0.9406, 0.8193, 0.7648], ["O", 0.0112, 0.8823, 0.118], ["O", 0.3358, 0.2019, 0.2403], ["Sr", 0.7694, 0.1504, 0.9724], ["O", 0.8037, 0.02, 0.1559], ["O", 0.0397, 0.5682, 0.7837], ["O", 0.2353, 0.073, 0.0834], ["O", 0.3351, 0.9513, 0.5177], ["O", 0.7016, 0.7406, 0.8644], ["O", 0.1371, 0.9709, 0.657], ["O", 0.1729, 0.9172, 0.8965], ["Al", 0.3251, 0.4829, 0.7318], ["Al", 0.8698, 0.7631, 0.6477], ["Al", 0.3398, 0.2525, 0.3751], ["Sr", 0.3072, 0.2463, 0.6894], ["O", 0.7924, 0.7936, 0.0753], ["O", 0.9146, 0.8191, 0.5144], ["O", 0.5952, 0.9168, 0.7374], ["O", 0.3137, 0.6176, 0.6896], ["O", 0.3136, 0.1875, 0.5037], ["O", 0.5398, 0.69, 0.6763], ["O", 0.1004, 0.2383, 0.6042], ["Al", 0.1259, 0.0118, 0.7932], ["Al", 0.17, 0.1999, 0.4825], ["O", 0.3227, 0.5445, 0.4131], ["O", 0.75, 0.5566, 0.0557], ["Al", 0.1936, 0.962, 0.5238], ["Sr", 0.3892, 0.4789, 0.2144], ["Al", 0.9874, 0.3294, 0.5974], ["Sr", 0.1232, 0.4977, 0.3716], ["Sr", 0.8717, 0.6481, 0.2079], ["Sr", 0.3127, 0.7268, 0.5034], ["O", 0.3006, 0.9701, 0.2897], ["O", 0.0215, 0.6169, 0.0607]]}, "structure_after_r2scan": {"lattice_angstrom": [[12.175, 0.295, 0.104], [0.295, 12.411, -0.083], [0.104, -0.083, 11.702]], "sites_fractional": [["Sr", 0.5732, 0.4941, 0.693], ["Al", 0.5145, 0.0083, 0.9954], ["Al", 0.2578, 0.0325, 0.9463], ["Al", 0.8306, 0.0887, 0.2762], ["Al", 0.6938, 0.9584, 0.633], ["O", 0.4459, 0.3462, 0.393], ["O", 0.7113, 0.1395, 0.3536], ["O", 0.0196, 0.4612, 0.5498], ["Al", 0.1383, 0.5038, 0.8695], ["Sr", 0.5707, 0.6742, 0.039], ["O", 0.3906, 0.6117, 0.0905], ["O", 0.8003, 0.3192, 0.0574], ["Al", 0.4278, 0.4654, 0.4802], ["O", 0.1945, 0.3011, 0.3846], ["O", 0.3961, 0.0125, 0.9123], ["O", 0.6193, 0.0961, 0.5974], ["O", 0.8991, 0.9886, 0.3617], ["O", 0.4712, 0.8127, 0.3762], ["O", 0.3345, 0.827, 0.7044], ["Al", 0.8807, 0.898, 0.0863], ["O", 0.9902, 0.394, 0.1919], ["Al", 0.6359, 0.7811, 0.7359], ["Al", 0.7028, 0.4263, 0.1087], ["Al", 0.3428, 0.0699, 0.1882], ["Sr", 0.6178, 0.9215, 0.226], ["Sr", 0.4904, 0.2799, 0.9663], ["Sr", 0.871, 0.6112, 0.905], ["O", 0.1905, 0.4686, 0.1742], ["O", 0.0443, 0.6757, 0.3226], ["Al", 0.6136, 0.2046, 0.7007], ["O", 0.4662, 0.018, 0.1362], ["Sr", 0.4135, 0.9957, 0.7012], ["Al", 0.7959, 0.29, 0.6783], ["O", 0.1227, 0.0797, 0.4415], ["O", 0.8187, 0.9932, 0.6858], ["O", 0.3994, 0.4212, 0.6213], ["O", 0.7634, 0.4112, 0.252], ["Sr", 0.617, 0.7091, 0.4625], ["O", 0.5968, 0.8855, 0.0113], ["Sr", 0.1549, 0.7604, 0.7716], ["O", 0.4116, 0.477, 0.8598], ["Al", 0.7241, 0.8435, 0.9566], ["O", 0.8304, 0.9376, 0.9344], ["Al", 0.4044, 0.9421, 0.3876], ["Al", 0.0477, 0.75, 0.4498], ["O", 0.4879, 0.2204, 0.766], ["O", 0.5604, 0.5182, 0.486], ["O", 0.733, 0.8019, 0.6264], ["O", 0.0882, 0.4077, 0.9656], ["Al", 0.0657, 0.4727, 0.0996], ["Al", 0.8705, 0.3236, 0.1899], ["O", 0.6614, 0.3265, 0.629], ["O", 0.9834, 0.064, 0.819], ["O", 0.8703, 0.2621, 0.5466], ["O", 0.7396, 0.2025, 0.7769], ["O", 0.9144, 0.1923, 0.233], ["Al", 0.8237, 0.8765, 0.4083], ["Sr", 0.1486, 0.2611, 0.1898], ["O", 0.2183, 0.6065, 0.927], ["O", 0.7083, 0.948, 0.4773], ["O", 0.7576, 0.7824, 0.327], ["O", 0.441, 0.6927, 0.8865], ["O", 0.5634, 0.4035, 0.1025], ["O", 0.8737, 0.6286, 0.6545], ["O", 0.0915, 0.6706, 0.567], ["Sr", 0.1485, 0.7019, 0.126], ["Sr", 0.9466, 0.0743, 0.5543], ["O", 0.5937, 0.1181, 0.9745], ["Al", 0.0086, 0.5753, 0.6398], ["Al", 0.6286, 0.0685, 0.4471], ["Al", 0.3619, 0.592, 0.9479], ["O", 0.9075, 0.3589, 0.733], ["O", 0.5098, 0.0343, 0.3835], ["O", 0.142, 0.8522, 0.4351], ["Sr", 0.6615, 0.342, 0.4105], ["O", 0.2065, 0.1277, 0.8341], ["O", 0.2122, 0.4186, 0.7702], ["Al", 0.8988, 0.9527, 0.7998], ["Sr", 0.0449, 0.2626, 0.8422], ["Al", 0.4116, 0.7174, 0.7456], ["Sr", 0.0978, 0.9725, 0.2607], ["O", 0.9477, 0.8226, 0.7564], ["O", 0.0134, 0.865, 0.1211], ["O", 0.3424, 0.2046, 0.2401], ["Sr", 0.7759, 0.1412, 0.9733], ["O", 0.8026, 0.0069, 0.1549], ["O", 0.0448, 0.5759, 0.7856], ["O", 0.231, 0.0822, 0.0875], ["O", 0.3286, 0.9463, 0.5157], ["O", 0.7034, 0.7386, 0.859], ["O", 0.1256, 0.9784, 0.6475], ["O", 0.174, 0.9313, 0.8903], ["Al", 0.3286, 0.4888, 0.7345], ["Al", 0.8741, 0.7671, 0.6414], ["Al", 0.3445, 0.2521, 0.3818], ["Sr", 0.3111, 0.2553, 0.7002], ["O", 0.7967, 0.7847, 0.0711], ["O", 0.9198, 0.8129, 0.5029], ["O", 0.5933, 0.9181, 0.7344], ["O", 0.3228, 0.621, 0.6915], ["O", 0.3142, 0.1844, 0.5112], ["O", 0.5426, 0.6964, 0.6742], ["O", 0.0917, 0.2439, 0.6108], ["Al", 0.1209, 0.0213, 0.7885], ["Al", 0.1709, 0.2024, 0.4889], ["O", 0.3296, 0.5473, 0.4113], ["O", 0.735, 0.5535, 0.0568], ["Al", 0.1875, 0.9652, 0.5116], ["Sr", 0.3912, 0.4668, 0.2129], ["Al", 0.9796, 0.3395, 0.5974], ["Sr", 0.1362, 0.5005, 0.3839], ["Sr", 0.8599, 0.6386, 0.212], ["Sr", 0.3143, 0.7308, 0.5019], ["O", 0.3, 0.977, 0.2882], ["O", 0.0028, 0.5971, 0.0667]]}, "run_times": ["r²SCAN and HSE06 on the channel's crystal in our DFT code (8 atoms): 44 s on 16 vCPUs (Intel Xeon).", "melt and quench of the insulator on the channel with PET-MAD, 10 runs (242 atoms): 986 to 2,566 s each on 16 vCPUs (AMD EPYC).", "r²SCAN relaxation of the stack in our DFT code, 10 runs (242 atoms): 253 to 791 s each on 16 vCPUs (AMD EPYC, Intel Xeon).", "melt, quench and vibrations of the glass with PET-MAD, on its energy's gradient, 6 runs (115 atoms): 4,241 to 4,320 s each on 4 vCPUs (AMD EPYC).", "r²SCAN relaxation of the glass in our DFT code, 6 runs (115 atoms): 135 to 462 s each on 16 vCPUs (AMD EPYC, Intel Xeon).", "levels of the glass in our DFT code, once with HSE06 and twice with dielectric-dependent PBE0, 6 runs (115 atoms): 207 to 743 s each on 16 vCPUs (AMD EPYC, Intel Xeon)."]}